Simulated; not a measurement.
{"formula": "RaMg3Pb2", "space_group": "C2/m", "property": "optical response and colour of a metal", "method": {"name": "r²SCAN", "program": "dft", "known_error": "In our tests on 21 metals, its reflectance near 633 nm missed the measured one by 4 percentage points in the median, but by 19 to 28 in copper, TiN and AuAl₂, and in an earlier test by 38 in VN."}, "notes": ["The spectrum is that of independent particles, without local fields or spin–orbit coupling. The free electrons' damping isn't calculated, but taken as 0.1 eV. The transitions between bands are smeared by 0.1 eV, and their lifetimes, which would smooth peaks and dips, are left out.", "A reflectance is a flat surface's at normal incidence, and the colour is that of its mirror reflection in daylight. They and ε are means over polarisations. The film is free-standing and has that mean ε, and the sunlight is AM1.5G. The sphere is far smaller than the wavelength, and a value for a range is a mean over photon energy.", "The lowest plasmon is taken as the first energy at which ε₁ rises through zero with an ε₂ under 2, or under 5 if that zero is sharp. The strongest peak of energy loss can lie far higher. Over 8 eV ε₁ often grazes zero, so the plasmon can be many eV wide, and another zero could have counted. Its energy hasn't been tested against measurement.", "The remaining notes are on the crystal's structure and ground state.", "Nearly all the compounds of Ra from which the hull is built are copies of like elements' compounds, so a missing competing phase is likelier than usual."], "structure": {"cell": {"a": 18.503, "b": 4.821, "c": 9.24, "beta": 115.01}, "sites": [["Ra", "4i", 0.1417, 0, 0.0536], ["Mg", "4i", 0.0489, 0, 0.3886], ["Mg", "4i", 0.3149, 0, 0.5455], ["Mg", "4i", 0.4122, 0, 0.3535], ["Pb", "4i", 0.1993, 0, 0.6944], ["Pb", "4i", 0.4818, 0, 0.8064]], "relaxed_in": "r²SCAN", "starting_structure": "a guess, made by putting other elements into another crystal's structure, with its cell estimated from like compounds, by learned potentials and a fit to DFT's volumes"}, "values": {"unscreened_plasma_energy_of_free_electrons_eV": 1.95, "least_unscreened_plasma_energy_over_polarisations_eV": 1.54, "polarisation_of_plasmon_and_onset": "in the direction in which the crystal conducts best", "lowest_plasmon_eV": 9.7, "interband_onset_eV": null, "reflectance_percent": {"450 nm": 56, "550 nm": 56, "633 nm": 54, "650 nm": 54}, "permittivity_at_633_nm": {"ε1": 4.4, "ε2": 25}, "interband_ε2": {"0.5 eV": 13, "0.75 eV": 23, "1 eV": 27, "1.25 eV": 24, "1.5 eV": 26, "2 eV": 24, "3 eV": 17, "5 eV": 3.1}, "colour_CIELAB": {"L*": 79, "a*": -1, "b*": -1, "C*": 2}, "sunlight_absorbed_by_an_opaque_piece_percent": 45, "daylight_through_a_10_nm_film_percent": 18, "width_of_hyperbolic_range_eV": 0.0, "absorption_of_a_small_sphere_in_water_um2_per_um3": {"400 to 700 nm": 12, "700 to 1350 nm": 3.7}, "mean_interband_ε2_from_800_to_2500_nm": 24}, "ground_state": {"method": "r²SCAN", "program": "dft", "energy_above_hull_meV_per_atom": 11, "magnetic_order": "none"}, "notes_on_the_results": {"notes": ["The free electrons' plasma energy is 1.95 eV (2.4 along c, 1.7 along b and 1.5 perpendicular to the bc plane). The plasmon is given for light polarised in the direction in which the crystal conducts best. That polarisation's ε₁ first rises through zero at 0.43 eV, but with an ε₂ of 24 that is too damped to count as a plasmon. The lowest zero that is sharp, or has little loss, is the plasmon at 9.70 eV.", "Up to 8 eV, the mean ε₂ of the transitions between bands has a local peak of 27 at 1.7 eV. For light polarised in the direction in which the crystal conducts best, the ε₂ of the transitions between bands is already over 1 at 0.3 eV, the lowest energy that is looked at, so no onset is given. A clear window, in which it stays under 1 just above the plasmon, is looked for only where the plasmon lies under 5 eV.", "At 633 nm, depending on the polarisation, the reflectance runs from 50 to 57%, a contrast of 8 points by the unrounded values.", "The absorption of a small sphere of it in water has no strong, clear peak between 0.5 and 5 eV, but rises to 150 μm² per μm³ by 5 eV. The sphere's plasmon needs ε₁ near −3.5 and a small ε₂.", "From 2.08 eV to 2.51 eV, ε₁ is negative for one polarisation and positive for another, and that is the widest of several such stretches. But to count as hyperbolic it has to be larger in size than ε₂ in both, and no such range is 0.05 eV wide. Within that stretch it comes nearest at 2.26 eV, where ε is −3.7 + 23i at 30° from c and 3.5 + 21i at 55° from a.", "The remaining notes are on the crystal's structure and ground state.", "Spin–orbit coupling takes the ground state's density of states at the Fermi level from 0.25 to 0.34 per eV per atom."]}, "run_times": {"this_property": ["r²SCAN single point with independent-particle optics (12 atoms, 200 k-points, 111 empty bands, k·p interpolation between the k-points): 35 min on 16 vCPUs (Intel Xeon)."]}}